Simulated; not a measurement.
{"formula": "PrCuGe2", "space_group": "Cmcm", "property": "surface energy and work function", "of": {"face": "(0 1 0)", "terminations": ["Cu, with 2 Ge at 1.27 Å beneath it as cut", "Pr, with Ge at 1.13 Å beneath it as cut"]}, "method": {"name": "r²SCAN on a slab", "program": "our DFT code", "known_error": "In our r²SCAN tests, work functions were 0.2 eV too low on average and up to 0.7 (37 faces of 16 crystals), and five elements' mean surface energies within 21% of measurement; compounds' are untested."}, "notes": ["The surface stress is rough: in our test on one face of a metal, it went from 0.8 to 1.9 N/m with the mesh and the thickness.", "The slab's two sides differ, so its energy and stress are their means, and any pair of numbers is in the order of the terminations.", "The slab is bare and stoichiometric. A learned potential (PET-OMat) chose its cut and starting positions, from which r²SCAN relaxed it, with its middle held. A reconstruction may have been missed, and no other thickness was tried.", "The remaining notes are on the crystal's structure and ground state.", "Pr is calculated as trivalent, with its 4f electrons held in the core, so their moment and levels are left out. Its PAW file is pslibrary's, regenerated with an added f projector that was set by agreement with VASP."], "structure": {"cell": {"a": 4.304, "b": 17.265, "c": 4.211}, "sites": [["Pr", "4c", 0, 0.1046, 0.25], ["Cu", "4c", 0, 0.3233, 0.25], ["Ge", "4c", 0, 0.4608, 0.25], ["Ge", "4c", 0, 0.751, 0.25]], "relaxed_in": "r²SCAN", "starting_structure": "a calculated one from the Materials Project", "slab": {"atoms": 16, "thickness_A": 17.3, "surface_cell": {"a": 4.21, "b": 4.3, "gamma": 90.0}}}, "values": {"mean_surface_energy_J_per_m2": 1.41, "work_function_eV": [4.4, 2.34], "mean_tensile_surface_stress_averaged_over_directions_N_per_m": 0.9, "outer_atoms_move_out_from_slab_middle_A": [{"Cu": -0.15}, {"Pr": -0.26}]}, "ground_state": {"method": "r²SCAN", "program": "our DFT code", "energy_above_hull_meV_per_atom": 0, "magnetic_order_without_4f_moments": "none"}, "notes_on_the_results": {"notes": ["The cut breaks 22.1 Pr–Cu (3.26 Å), 22.1 Pr–Ge (3.26 to 3.32 Å) and 5.5 Cu–Ge (2.37 Å) bonds per nm², for the two new faces together."]}, "run_times": {"this_property": ["The learned potential PET-OMat, first guess at the structure, which DFT may not use (8 atoms): 9 s on 4 vCPUs (Intel Xeon).", "The learned potential PET-OMat, screening and relaxations of candidate slabs, 3 runs (at most 112 atoms): from 35 s (1 face) to 2.7 min (13 faces) on 16 vCPUs (AMD EPYC), summing to 3.9 min.", "Our DFT code, r²SCAN relaxation in a fixed cell, 2 runs (cell with vacuum): 44 s (32 atoms, 24 k-points, 6 steps) and 54 s (16 atoms, 81 k-points, 4 steps) on 16 vCPUs (Intel Xeon).", "Our DFT code, r²SCAN relaxation in a fixed cell (24 atoms, 45 k-points, cell with vacuum, 5 steps): 4.2 min on 4 vCPUs (Intel Xeon Platinum 8488C).", "Our DFT code, r²SCAN single point, 4 runs: from 93 s (8 atoms, 1,456 k-points) to 3.1 min (32 atoms, 54 k-points, cell with vacuum) on 4 vCPUs, summing to 10 min.", "Our DFT code, r²SCAN single point, 2 runs: 24 s (8 atoms, 1,352 k-points) and 48 s (16 atoms, 169 k-points, cell with vacuum) on 16 vCPUs (Intel Xeon).", "Together these used 2.7 vCPU-hours.", "These runs were for 3 cuts of its faces together."]}}